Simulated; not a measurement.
{"formula": "MgRhF6", "space_group": "P312", "property": "effective masses", "method": {"name": "r²SCAN without spin–orbit coupling or phonons, as the bare bands' conductivity masses, averaged over each edge's carriers at 300 K", "program": "The DFT code and BoltzTraP2 26.3.1"}, "notes": ["A carrier's mass is the harmonic mean over directions.", "The distance to the next band is the least at one k-point, among the states within 0.1 eV of the edge.", "The moments are held in their order, which a real crystal may have lost at 300 K. Another order, even of nearly the same energy, can halve or double a heavy mass.", "Values are capped at 50 mₑ. A heavier mass is only rough, and the interpolation's noise can make it far too light.", "The remaining notes are on the crystal's structure and ground state.", "r²SCAN can choose the wrong magnetic order, or give one to a crystal that really has none."], "caution": "Some of these results are doubtful; see the notes after them.", "values": {"electron_mass_mₑ": 36, "electron_masses_by_direction_mₑ": {"in the ab plane": 24, "along c": "over 50"}, "electron_density_of_states_mass_mₑ": 14, "effective_density_of_conduction_states_at_300_K_per_cm3": 1.3e+21, "distance_to_the_next_conduction_band_of_its_spin_eV": 2.12, "hole_mass_mₑ": 15, "hole_masses_by_direction_mₑ": {"in the ab plane": 11, "along c": 43}, "hole_density_of_states_mass_mₑ": 18, "effective_density_of_valence_states_at_300_K_per_cm3": 2e+21, "distance_to_the_next_valence_band_of_its_spin_eV": 0.0}, "structure": {"cell": {"a": 4.826, "c": 4.605}, "sites": [["Mg", "1a", 0, 0, 0], ["Rh", "1d", "1/3", "2/3", 0.5], ["F", "6l", 0.0154, 0.344, 0.2537]], "relaxed_in": "r²SCAN", "starting_structure": "a calculated one from the Alexandria database"}, "ground_state": {"method": "r²SCAN", "program": "dft", "energy_above_hull_meV_per_atom": 15, "magnetic_order": "antiferromagnetic"}, "notes_on_the_results": {"notes": ["Electrons: 24.1 mₑ in the ab plane and 800 along c, with a harmonic mean of 35.6. Their density-of-states mass, with all bands and valleys, is 14.2 mₑ. At the edge's own wavevector, the next band of its spin lies 2.35 eV higher. Among the states within 0.1 eV of the edge, that vertical distance falls to about 2.12 eV.", "The gap of these bands, 0.40 eV, is well under HSE06's, 2.24, so their edges may be other states than the real ones, or have other shapes.", "The magnetic cell is twice as large as the crystal's primitive cell. That folds the bands, so the next band can be the same one, brought from another wavevector.", "The remaining notes are on the crystal's structure and ground state.", "The crystal lies 15 meV per atom above another structure of this formula, one from the Materials Project in space group R-3.", "Without a U, the gap in r²SCAN of a compound with moments on an open d shell can be several times too narrow.", "The ground state leaves out spin–orbit coupling, which is strong on Rh, and can change or remove the moments, and with them the order and any gap."], "on_the_method": {"known_error": "We have no test on magnets or on bands as narrow as its electrons' and holes', whose masses depend strongly on the functional, and whose real carriers often hop as small polarons."}}, "run_times": {"this_property": ["r²SCAN single point with band energies, 4 runs (16 atoms, 256 k-points, spin-polarised): from 14 s (bands at 44 k-points) to 57 s (bands at 320 k-points) on 16 vCPUs (AMD EPYC), summing to 2.4 min.", "BoltzTraP2, band interpolation and Boltzmann transport (16 atoms, 10 bands, 121 irreducible k-points): 8 s on 4 vCPUs (AMD EPYC).", "Together these used 38 vCPU-minutes."]}}